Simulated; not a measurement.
{"formula": "FeRuTe4", "space_group": "P2/m", "property": "Seebeck coefficient against doping and temperature", "of": {"carriers": "electrons"}, "method": {"name": "Boltzmann equation at a constant relaxation time, on HSE06's bands with spin–orbit coupling", "program": "The DFT code and BoltzTraP2 26.3.1", "known_error": "In our tests on 16 doped crystals with gaps under 1 eV in r²SCAN, it missed 66 measured coefficients by 20 μV/K in the median, and nine in ten by under 70. Our tests had bands that were fitted to HSE06's levels at fewer k-points."}, "notes": ["Each mass is that of one parabolic band with as many electrons and the same conductivity or Seebeck coefficient. Those are of the electrons alone, and count the undoped crystal's own among them.", "The values without an axis are for grains of all orientations side by side. In so low a symmetry the axes are the conductivity's principal ones, which are found anew at each doping and temperature.", "While one sign of carrier conducts, the coefficient depends on how the relaxation time changes with energy, and not on its length. The second set of values has scattering in proportion to the density of states, which in doped crystals missed measurements by more, nearly always falling short, and sometimes had the wrong sign.", "Doping only moves the Fermi level in the static crystal's bands, which is crude at 10²¹ per cm³. Phonon drag and polarons are left out, and whether the crystal can be so doped or so heated isn't calculated."], "caution": "Some of these results are doubtful; see the notes after them.", "values": {"net_doping_per_cm3": [1e+18, 1e+19, 1e+20, 1e+21], "seebeck_coefficient_microvolt_per_K": {"300 K": [-543, -350, -189, -89], "600 K": [-697, -500, -310, -150], "900 K": [-456, -562, -371, -188]}, "seebeck_coefficient_with_scattering_by_density_of_states_microvolt_per_K": {"300 K": [-433, -239, -81, -23], "600 K": [-566, -370, -184, -57], "900 K": [200, -424, -260, -98]}, "seebeck_coefficient_by_axis_microvolt_per_K": {"best conducting": {"300 K": [-526, -333, -168, -107], "600 K": [-667, -470, -281, -168], "900 K": [-579, -587, -393, -201]}, "second": {"300 K": [-582, -389, -228, -71], "600 K": [-736, -538, -345, -129], "900 K": [-360, -536, -347, -169]}, "third": {"300 K": [-537, -344, -181, -83], "600 K": [-687, -490, -301, -147], "900 K": [-405, -559, -369, -190]}}, "conductivity_over_relaxation_time_1e18_per_ohm_m_s": {"300 K": [0.045, 0.45, 4.1, 32], "600 K": [0.034, 0.34, 3.3, 28], "900 K": [0.038, 0.27, 2.7, 24]}, "conductivity_over_relaxation_time_by_axis_1e18_per_ohm_m_s": {"best conducting": {"300 K": [0.069, 0.68, 5.9, 43], "600 K": [0.043, 0.43, 4.0, 39], "900 K": [0.045, 0.35, 3.4, 33]}, "second": {"300 K": [0.035, 0.35, 3.6, 35], "600 K": [0.038, 0.38, 3.8, 29], "900 K": [0.045, 0.3, 2.9, 23]}, "third": {"300 K": [0.032, 0.31, 2.8, 19], "600 K": [0.022, 0.22, 2.1, 17], "900 K": [0.025, 0.17, 1.7, 14]}}, "undoped_seebeck_coefficient_microvolt_per_K": {"600 K": 260, "900 K": 182}, "undoped_seebeck_coefficient_with_scattering_by_density_of_states_microvolt_per_K": {"600 K": 716, "900 K": 504}, "undoped_seebeck_coefficient_by_axis_microvolt_per_K": {"best conducting": {"600 K": 339, "900 K": 278}, "second": {"600 K": 146, "900 K": 9}, "third": {"600 K": 250, "900 K": 226}}, "undoped_conductivity_over_relaxation_time_1e18_per_ohm_m_s": {"600 K": 0.00077, "900 K": 0.033}, "undoped_conductivity_over_relaxation_time_by_axis_1e18_per_ohm_m_s": {"best conducting": {"600 K": 0.0011, "900 K": 0.044}, "second": {"600 K": 0.0007, "900 K": 0.031}, "third": {"600 K": 0.00054, "900 K": 0.023}}, "undoped_carriers_of_each_sign_per_cm3": {"600 K": 7400000000000000.0, "900 K": 3.8e+17}, "fermi_level_above_the_conduction_band_bottom_eV": {"300 K": [-0.09, -0.03, 0.05, 0.17], "600 K": [-0.26, -0.14, -0.02, 0.13], "900 K": [-0.46, -0.29, -0.11, 0.09]}, "conductivity_mass_in_electron_masses": {"300 K": [0.62, 0.63, 0.69, 0.87], "600 K": [0.82, 0.82, 0.85, 1.0], "900 K": [1.0, 1.0, 1.1, 1.2]}, "seebeck_mass_in_electron_masses": {"300 K": [1.5, 1.5, 1.9, 3.1], "600 K": [2.4, 2.4, 2.6, 3.1], "900 K": [2.7, 2.7, 2.8, 2.9]}, "highest_power_factor_over_relaxation_time_1e10_W_per_m_K2_s": {"300 K": 26, "600 K": 64, "900 K": 84}, "doping_at_that_power_factor_per_cm3": {"300 K": 1e+21, "600 K": 1e+21, "900 K": 1e+21}, "seebeck_coefficient_at_that_power_factor_microvolt_per_K": {"300 K": -89, "600 K": -150, "900 K": -188}, "with_a_coefficient_of_at_least_100_microvolt_per_K": {"highest_power_factor_over_relaxation_time_1e10_W_per_m_K2_s": {"300 K": 25}, "doping_at_that_power_factor_per_cm3": {"300 K": 7e+20}, "seebeck_coefficient_at_that_power_factor_microvolt_per_K": {"300 K": -100}}, "gap_of_these_bands_eV": 0.95}, "structure": {"cell": {"a": 5.299, "b": 3.96, "c": 6.347, "beta": 90.15}, "sites": [["Fe", "1a", 0, 0, 0], ["Ru", "1h", 0.5, 0.5, 0.5], ["Te", "2m", 0.2161, 0, 0.3603], ["Te", "2n", 0.2732, 0.5, 0.8695]], "relaxed_in": "r²SCAN", "starting_structure": "a calculated one from the Open Quantum Materials Database"}, "ground_state": {"method": "r²SCAN", "program": "dft", "energy_above_hull_meV_per_atom": 20, "magnetic_order": "none"}, "notes_on_the_results": {"notes": ["HSE06's levels were calculated at every k-point. A rough fit to them, from r²SCAN's bands, served only to choose the first of those k-points.", "The bands have a gap of 0.95 eV, against a gap of 0.40 eV in r²SCAN with spin–orbit coupling. HSE06 was made self-consistent on a thin k-mesh, which can widen a narrow gap by about 0.05 eV.", "Within 0.3 eV of their bottom, the conduction bands have minima at a point near k = (0.08, 0, −0.38) (2 valleys), at a point near k = (0, 0.34, 0) (2 valleys, 0.05 eV higher), at a point near k = (0.46, 0.21, 0.07) (2 valleys, 0.15 eV higher), at the zone-boundary point k = (0, 0.5, 0.5) (one valley, 0.19 eV higher) and further off at other points. Here k is in the reciprocal axes of the conventional cell. Valleys with a barrier of under 15 meV between them count as one. Where two bands cross, the interpolation can make the crossing look like a valley.", "The sums count the calculated bands' states within 1.2 eV of the band edges, with BoltzTraP2's limit on the Fermi function's argument (fd._FD_XMAX) set to 60. For the second set, our script finds the mean squared velocity at each energy in bins of 0.005 meV, on up to eight randomly shifted k-meshes.", "BoltzTraP2 interpolated the bands from 608 k-points that symmetry leaves distinct, and misses further points near the edges by about 1 meV. As a check, the sums were repeated with those further points in the interpolation, with other random shifts. That changes the given tables of Seebeck coefficients and conductivities by 1% or less, with a coefficient's size taken as at least 86 μV/K and at most 500.", "The undoped crystal's own electrons and holes change the coefficient by 10 μV/K or more up to 10¹⁸ per cm³ at 900 K, and the second set's often at heavier doping and lower temperature too. Those values hang on the gap, and on giving electrons and holes the same relaxation time.", "The undoped values hang on the gap, and the coefficient above all on the assumption that electrons and holes have the same relaxation time. At 600 K they hold only for a perfect crystal, since a real one's defects can outnumber so few carriers. At 300 K so few carriers cross the gap that they aren't given.", "The highest power factor is sought among the dopings of 10¹⁷ to 10²¹ per cm³ that give the coefficient the carriers' own sign, and leave the Fermi level within 0.5 eV of the gap. At 300, 600 and 900 K it is still rising at one of those limits. At 300 K its coefficient is under 100 μV/K in size, so the carriers' own conduction of heat would leave a poor thermoelectric.", "The remaining notes are on the crystal's structure and ground state.", "In r²SCAN, a gap as narrow as this crystal's is often half the real one, or less."]}, "run_times": {"this_property": ["r²SCAN+SOC single point with band energies, 9 runs (6 atoms, 144 k-points): from 9 s (bands at 15 k-points) to 26 s (bands at 102 k-points) on 16 vCPUs (Intel Xeon), summing to 2.9 min.", "Gaussian-process model of a hybrid's correction to the bands, 5 runs: 1 to 2 s each on 4 vCPUs (Intel Xeon), summing to 9 s.", "HSE06+SOC single point with band energies, 4 runs (6 atoms, 32 k-points, light settings): from 60 s to 94 s (both of those: bands at 16 k-points) on 16 vCPUs (Intel Xeon), summing to 5.3 min.", "HSE06+SOC single point with band energies, 6 runs (6 atoms, 32 k-points, light settings): from 6.3 min (bands at 58 k-points) to 19 min (bands at 161 k-points) on 16 vCPUs (Intel Xeon), summing to 72 min.", "BoltzTraP2, band interpolation and Boltzmann transport, 2 runs (6 atoms, 7 bands): 9 s (608 irreducible k-points) and 15 s (648 irreducible k-points) on 4 vCPUs (AMD EPYC).", "BoltzTraP2, band interpolation and search for valleys (6 atoms, 7 bands, 608 irreducible k-points): 5 s on 4 vCPUs (AMD EPYC).", "Together these used 22 vCPU-hours."]}}